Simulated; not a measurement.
{"formula": "MgNi2O3", "space_group": "Immm", "property": "lattice thermal conductivity", "of": {"temperature_K": 600}, "method": {"name": "the phonons' Boltzmann equation with three-phonon, four-phonon and isotope scattering but none by spins, and wave-like tunnelling between branches, on forces from r²SCAN+U", "program": "The DFT code, phono3py 4.13 and FourPhonon 1.3, with our own scripts for the force constants", "known_error": "In our test of r²SCAN near 300 K on 44 crystals that are bonded in three dimensions, it lay typically 13% above single crystals' measured values and 50% above polycrystals', and one in ten was off by a factor of 2. None of those was a metal or a magnet, or held hydrogen."}, "notes": ["The conductivity is a mean over directions, for the perfect lattice as it is at 0 K, whether or not that survives to this temperature.", "The force constants were fitted to the forces in 76 randomly displaced supercells, with Born charges found by perturbation theory with PBEsol+U, on the crystal as relaxed in that, with a U of 6.2 eV on Ni.", "The strongest bonds set the cubic forces' share, which says little of a loosely held atom.", "The carriers' medians are weighted by the heat that each mode carries, and that of the free path needn't be the product of the other two. These medians follow whichever modes still carry the heat, so more scattering can raise them.", "Branches are counted from the lowest at each wavevector.", "The phonons' mesh has 2,210 wavevectors, and a listed mode's share of the heat is that of all its equivalent wavevectors together. The modes nearest Γ also stand for the longer waves that the mesh misses, so their shares, and those of the lowest frequencies, depend on the mesh.", "Tunnelling between branches is in the conductivity, and is left out of the shares of the heat and of the medians.", "The crystal is taken as perfectly ordered, and any mixing of its elements on one kind of site, as in a solid solution, would usually lower the conductivity, and greatly if their masses differ widely.", "An element's sites are numbered in the order in which the structure lists them.", "The heat capacity and the diffusivity too are the vibrations' alone.", "Wavevectors q are in the reciprocal axes of the conventional cell.", "The remaining notes are on the crystal's structure and ground state.", "In our tests on oxides of divalent Mn or Ni, the gap in r²SCAN with a U was mostly too narrow, by up to 1.8 eV.", "r²SCAN+U can choose the wrong magnetic order, or give one to a crystal that really has none."], "values": {"conductivity_W_per_m_K": 15, "conductivity_by_axis_W_per_m_K": {"a": 16, "b": 15, "c": 14}, "isotopically_pure_conductivity_W_per_m_K": 15, "conductivity_in_100_nm_grains_W_per_m_K": 7.9, "conductivity_by_axis_within_one_100_nm_grain_W_per_m_K": {"a": 9.3, "b": 7.8, "c": 6.8}, "frequency_below_which_heat_is_carried_in_100_nm_grains_cm-1": {"50%": 136, "90%": 342}, "percent_of_heat_by_the_lowest_three_branches_in_100_nm_grains": 71, "lattice_thermal_diffusivity_mm2_per_s": 3.5, "isochoric_heat_capacity_MJ_per_m3_K": 4.23, "heat_carriers": {"median_free_path_nm": 94, "median_speed_km_per_s": 4.3, "median_lifetime_ps": 20, "percent_of_heat_capacity_that_carries_half_the_heat": 0.28}, "frequency_below_which_heat_is_carried_cm-1": {"50%": 85, "90%": 272}, "percent_of_heat_by_frequency_cm-1": {"0 to 50": 27, "50 to 100": 31, "100 to 150": 19, "150 to 200": 8, "200 to 250": 4, "250 to 300": 3, "300 to 350": 3, "over 350": 5}, "percent_of_heat_by_branch": {"1": 51, "2": 17, "3": 16, "4": 1, "5": 2, "6": 2, "7 to 18": 11}, "modes_that_carry_the_most_heat": [{"branch": 1, "at": "q = (1/17, 0, 0)", "equivalent_wavevectors": 2, "frequency_cm-1": 30, "speed_km_per_s": 4.5, "lifetime_ps": 310, "percent_of_heat": 5.2}, {"branch": 1, "at": "q = (0, 0, 1/5)", "equivalent_wavevectors": 2, "frequency_cm-1": 33, "speed_km_per_s": 4.3, "lifetime_ps": 240, "percent_of_heat": 4.7}, {"branch": 1, "at": "q = (1/17, 0, 1/5)", "equivalent_wavevectors": 4, "frequency_cm-1": 44, "speed_km_per_s": 4.3, "lifetime_ps": 150, "percent_of_heat": 4.3}, {"branch": 1, "at": "q = (0, 1/13, 0)", "equivalent_wavevectors": 2, "frequency_cm-1": 26, "speed_km_per_s": 4.3, "lifetime_ps": 310, "percent_of_heat": 4.3}, {"branch": 2, "at": "q = (0, 1/13, 0)", "equivalent_wavevectors": 2, "frequency_cm-1": 27, "speed_km_per_s": 4.3, "lifetime_ps": 290, "percent_of_heat": 4.1}, {"branch": 1, "at": "q = (1/17, 1/13, 1/5)", "equivalent_wavevectors": 8, "frequency_cm-1": 52, "speed_km_per_s": 4.4, "lifetime_ps": 69, "percent_of_heat": 3.6}, {"branch": 3, "at": "q = (0, 1/13, 1/5)", "equivalent_wavevectors": 4, "frequency_cm-1": 74, "speed_km_per_s": 7.5, "lifetime_ps": 28, "percent_of_heat": 2.4}, {"branch": 3, "at": "q = (1/17, 1/13, 0)", "equivalent_wavevectors": 4, "frequency_cm-1": 70, "speed_km_per_s": 7.7, "lifetime_ps": 28, "percent_of_heat": 2.4}], "heat_capacity_weighted_anharmonic_linewidth_percent_of_frequency": 2.9, "cubic_forces_at_classical_thermal_displacements_percent_of_harmonic": 23, "four_phonon_percent_of_heat_carrying_phonons_scattering": 13, "tunnelling_percent_of_conductivity": 3}, "structure": {"cell": {"a": 2.97, "b": 4.188, "c": 8.854}, "sites": [["Mg", "2a", 0, 0, 0], ["Ni", "4i", 0, 0, 0.3326], ["O", "2d", 0.5, 0, 0.5], ["O", "4j", 0.5, 0, 0.166]], "relaxed_in": "r²SCAN+U (U = 2.4 eV on Ni)", "starting_structure": "a calculated one from the Open Quantum Materials Database"}, "ground_state": {"method": "r²SCAN+U", "program": "dft", "energy_above_hull_meV_per_atom": 3, "magnetic_order": "antiferromagnetic"}, "notes_on_the_results": {"notes": ["The forces are those of the antiferromagnetic state that was calculated, at 0 K. Its spins then have less symmetry than the crystal, so the fit averages the force constants over their domains, and misses the harmonic forces by 1.0%. Heat that the spins carry is left out, and so is their scattering of phonons. That scattering would lower the lattice's part, above all where the spins are disordered. In our test at 300 K, MnF₂, MnO and MnTe, and NiO and Fe₂O₃ with a U, came out at 0.7 to 1.4 times their measured conductivities, but Cr₂O₃ at 3.4 times.", "The conductivity would be 16% higher without four-phonon scattering, and unchanged in the relaxation-time approximation.", "Our own correction for the longest sound waves, which phono3py's mesh samples poorly, gives 14% of the conductivity.", "The grains' walls are taken to scatter every phonon. The conductivity in grains includes 0.51 W/(m K) of tunnelling, which was calculated again with the walls' scattering added to the modes' widths. The values by axis within one grain include tunnelling.", "Tunnelling isn't calculated again for the mean values without four-phonon scattering and with one isotope of each element, but is held at 0.51 W/(m K).", "By the fitted force constants, the lowest optical mode at Γ is 207 cm⁻¹, moving the atoms mostly along a, with 97% of its kinetic energy on Ni; and the lowest mode of the waves that double the cell, at the zone-boundary point q = (0, 0, 1), is 151 cm⁻¹, moving the atoms mostly along a, with 88% of its kinetic energy on Ni and 12% on O (12% on O2). A mode can be low because its atoms are heavy, so these shares needn't show which atom is held most loosely.", "A separate calculation of its harmonic spectrum, by frozen waves, found no imaginary mode at its own wavevectors."]}, "run_times": {"this_property": ["Drawing of randomly displaced supercells: 2 s on 4 vCPUs (AMD EPYC).", "r²SCAN+U single point, 78 runs (spin-polarised): from 9 s (36 atoms, 15 k-points) to 34 s (60 atoms, 12 k-points) on 16 vCPUs (AMD EPYC), summing to 24 min.", "r²SCAN+U single point, 2 runs (36 atoms, 2×2×2 k-mesh, spin-polarised): 23 s each on 4 vCPUs (AMD EPYC).", "PBEsol+U single point (12 atoms, 120 k-points, spin-polarised): 12 s on 4 vCPUs (AMD EPYC).", "PBEsol+U single point (12 atoms, 400 k-points, spin-polarised): 11 s on 16 vCPUs (AMD EPYC).", "PBEsol+U relaxation (12 atoms, 120 k-points, spin-polarised, 5 steps): 9 s on 16 vCPUs (AMD EPYC).", "PBEsol+U single point with band energies, 2 runs (12 atoms, 400 k-points, spin-polarised): 10 s (bands at 45 k-points) and 13 s (bands at 169 k-points) on 16 vCPUs (AMD EPYC).", "PBEsol+U DFPT permittivity and Born charges with their ground state (12 atoms, 120 k-points, 320-point k-mesh for the field's response in a reduced basis, spin-polarised): 4.2 min on 16 vCPUs (AMD EPYC).", "phono3py and FourPhonon, phonon Boltzmann transport with three-phonon scattering and randomly sampled four-phonon processes, after a fit of force constants to given forces (6 atoms, 2,210 three-phonon q-points): 5.6 min on 16 vCPUs (AMD EPYC).", "Together these used 9.3 vCPU-hours."]}}